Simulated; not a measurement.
{"subject": "Segregation of Al in place of Rh to the Σ3 (112)[1-10] symmetric tilt boundary of RhAl (CsCl type)", "series": ["Guests in place of Rh at the Σ3 (112)[1-10] symmetric tilt boundary of RhAl (CsCl type), in which the guest changes", "Al in place of Rh at the grain boundaries of RhAl (CsCl type), in which the boundary changes"], "method": "Plane-wave PAW r²SCAN, at a cutoff of 450 eV, with no spin–orbit coupling, zero-point energy or entropy. The periodic cell has 192 sites and one guest for every 0.87 nm² of the boundary, 9.9 Å from its images. Its size is fixed, and its second boundary, whose atoms are held, is 14.8 Å away. The learned potential PET-MAD proposed forms at the boundary from 30 starts. r²SCAN relaxed 3 of those forms, mostly the likeliest to be lowest. The perfect crystal, in a cell of 128 sites, was searched likewise. A guest beside a vacancy wasn't tried, and a large one may lie lower there. Relaxations ran to 0.015 eV/Å, looser than the program's default, on 4 k-points with a Gaussian smearing of 0.25 eV. Each energy is a single point on 22 k-points, at a smearing of 0.15 eV, with a search for lower electronic states, extrapolated to no smearing. In those the program solves a few k-points and interpolates to the rest, which isn't its default, and the search's trials take a coarser mesh. The other cells' meshes are about as dense. The other methods are such single points on r²SCAN's lowest structures, scaled to their own volume of RhAl: PBEsol (360 eV, lengths × 0.9977) and RPBE (360 eV, lengths × 1.0142). Neighbours are an element's atoms up to 1.25 times as far as its nearest. A Bader charge is left out where the program warned that the basins are ill-defined. A segregation energy is a form's energy less that of the guest's lowest form in the perfect crystal, so a negative one means that the boundary binds it. Whether the guest would dissolve or precipitate isn't tested.", "known_errors": "In our tests on 6 cases in conducting compounds, twice the area moved the lowest segregation energy by 0.03 eV on average (3% of the mean size, and at most 0.05 eV), and the change in the work of separation by 0.02 eV on average (2% of the mean size, and at most 0.03 eV). Harder searches on other potentials found a form over 0.05 eV lower, in the bulk or at the boundary, in 1 of 20 random cases, and on the faces in 1 of 20. The wider cells were of NiAl, RuAl and TiN, the searches were in those, ZrN and TaN, and neither had a silicide or an antisite.", "lab_check": "Too few measurements could be compared to pass or fail our segregation energies in conducting compounds. Against the only one, a loosely measured free energy in NiAl, r²SCAN bound the guest too strongly, by 438% of the measured size.", "clean_boundary": {"method": "r²SCAN", "crystal": "CsCl type", "sigma": 3, "disorientation_deg": 60.0, "energy_J_m2": 0.646, "excess_volume_A": 0.18, "work_of_separation_J_m2": 3.93, "roomiest_hole_radius_A": 1.9, "roomiest_hole_radius_in_the_bulk_A": 1.67, "repeat_in_coincidence_cells": 1, "found_by": "A search of 1,212 trials on interatomic potentials, ranked by the learned PET-MAD, varied the grains' slide, the boundary's number of atoms and its repeat, at the crystal's composition. r²SCAN relaxed the lowest candidates, and this is the lowest of those that ended soundly, or the simplest that ties with it."}, "in_the_perfect_crystal": [{"form": "in place of Rh", "r²SCAN": {"site_without_the_guest": {"neighbours": "8 Al at a mean 2.58 Å and 6 Rh at a mean 2.98 Å", "Voronoi_volume_A3": 13.2}, "guest_to_neighbours_A": {"Al": [2.65, 2.65, 2.65, 2.65, 2.65, 2.65, 2.65, 2.65], "Rh": [2.93, 2.93, 2.93, 2.93, 2.93, 2.93]}, "guest_Voronoi_volume_A3": 13.8, "largest_move_of_the_host_A": 0.07, "guest_Bader_charge_e": 0.91}}], "at_the_boundary": [{"form": "in place of Rh, 1.4 Å from the plane", "such_places_per_nm2": 9.2, "r²SCAN": {"site_without_the_guest": {"neighbours": "7 Al at a mean 2.58 Å and 6 Rh at a mean 2.95 Å", "Voronoi_volume_A3": 13.7}, "guest_to_neighbours_A": {"Rh": [2.47, 2.89, 2.89, 2.96, 2.96, 3.0], "Al": [2.65, 2.69, 2.69, 2.72, 2.72, 2.73, 2.74]}, "guest_Voronoi_volume_A3": 14.4, "largest_move_of_the_host_A": 0.14, "guest_Bader_charge_e": 1.18, "segregation_energy_eV": -1.3}}, {"form": "in place of Rh, on the plane (the roomiest site)", "such_places_per_nm2": 4.6, "r²SCAN": {"site_without_the_guest": {"neighbours": "8 Al at a mean 2.62 Å and 6 Rh at a mean 3.04 Å", "Voronoi_volume_A3": 14.0}, "guest_to_neighbours_A": {"Al": [2.55, 2.72, 2.72, 2.79, 2.82, 2.82, 2.82, 2.82], "Rh": [2.83, 2.83, 2.83, 2.83, 3.1, 3.1]}, "guest_Voronoi_volume_A3": 14.9, "largest_move_of_the_host_A": 0.18, "segregation_energy_eV": -0.59}}, {"form": "in place of Rh, 2.5 Å from the plane (the tightest site)", "such_places_per_nm2": 9.2, "r²SCAN": {"site_without_the_guest": {"neighbours": "8 Al at a mean 2.58 Å and 6 Rh at a mean 2.98 Å", "Voronoi_volume_A3": 13.3}, "guest_to_neighbours_A": {"Al": [2.62, 2.64, 2.64, 2.67, 2.68, 2.68, 2.68, 2.73], "Rh": [2.76, 2.76, 2.97, 3.02, 3.02, 3.03]}, "guest_Voronoi_volume_A3": 14.0, "largest_move_of_the_host_A": 0.14, "guest_Bader_charge_e": 1.1, "segregation_energy_eV": -0.21}}], "lowest_form": {"segregation_energy_eV": {"r²SCAN": -1.3, "PBEsol": -1.26, "RPBE": -1.19}, "agreement": "The methods agree on the sign. In r²SCAN, PBEsol and RPBE the boundary binds the guest. They span 0.11 eV, or 8% of the largest."}, "cohesion": {"method": "The cell is parted at the weakest cut that was found for the clean boundary (others may be as weak) by 13 Å of vacuum, with a dipole correction, and relaxed. The change in the work of separation is the guest's energy on the faces less that in its lowest form at the boundary (Rice and Wang's measure), so a positive one strengthens it and a negative one embrittles it. This is ideal brittle parting, with no plasticity, and it matters only as far as the guest gathers there. r²SCAN relaxed 3 of the potential's forms on the faces.", "lab_check": "Too few measurements could be compared to pass or fail our changes to cohesion in conducting compounds. r²SCAN had the right sign for 0 of 2 guests that mechanical tests find to strengthen NiAl's boundaries, or for 2 of 2 with the guest left where the cut finds it. No other compound was checked.", "with_the_guest_in_its_lowest_form_on_or_just_under_either_face": {"form": "1.1 Å beyond the outermost plane of a face that ends in Al and Rh, with one Rh site left empty on the other face", "r²SCAN": {"site_without_the_guest": {"neighbours": "5 Al at a mean 2.50 Å and 3 Rh at a mean 2.93 Å"}, "guest_to_neighbours_A": {"Rh": [2.41, 2.41, 2.56], "Al": [2.63, 3.16, 3.16]}, "largest_move_of_the_host_A": 0.22, "guest_Bader_charge_e": 1.37, "change_in_work_function_eV": -0.03, "segregation_energy_eV": -2.87}, "change_in_work_of_separation_eV_per_guest": {"r²SCAN": -1.57, "PBEsol": -1.69, "RPBE": -1.26}, "at_this_coverage": {"r²SCAN": {"J_m2": -0.29, "percent_of_the_clean_work": -7.4}}, "agreement": "The methods agree on the sign. In r²SCAN, PBEsol and RPBE it lowers the work of separation of the boundary. They span 0.43 eV, or 25% of the largest."}, "with_the_guest_left_where_that_cut_finds_it": "the same form"}, "structure": {"about": "The lowest form at the boundary, relaxed in r²SCAN, in Å, from the guest outwards. The boundary is normal to z.", "cell": [[8.425, 5.159, 0.0], [-8.425, 5.159, 0.0], [0.0, 0.0, 29.547]], "atoms": "Al 0.00 0.00 0.00; Rh 0.00 -0.07 2.47; Al 0.00 2.64 -0.15; Al 2.17 0.86 -1.33; Al -2.17 0.86 -1.33; Al -2.23 -0.95 1.24; Al 2.23 -0.95 1.24; Al 0.00 -0.90 -2.58; Al 0.00 -2.73 -0.15; Rh -2.07 1.65 1.15; Rh 2.08 1.65 1.15; Rh -2.04 -1.72 -1.28; Rh 2.04 -1.72 -1.28; Rh 0.00 1.65 -2.50; Al 0.00 2.51 2.53; Al 0.00 -2.65 2.52; Rh 2.12 3.40 -1.33; Rh -2.12 3.40 -1.33; Rh -4.22 -0.04 -0.20; Rh 4.22 -0.04 -0.20; Rh -2.10 -3.51 1.19; Rh 2.11 -3.51 1.19; Al 2.10 0.82 3.65; Al -2.10 0.82 3.65; Rh 2.10 -0.03 -3.77; Rh -2.10 -0.03 -3.77; Rh 0.00 -3.46 -2.60; Rh 2.10 -1.76 3.70; Rh -2.10 -1.76 3.70; Al -4.23 2.52 -0.16; Al 4.23 2.52 -0.16; Rh -4.23 -0.04 2.58; Rh 4.23 -0.04 2.58; Al 0.00 4.27 -2.55; Al 0.00 -0.89 4.91; Al 4.20 -0.89 -2.54; Al -4.20 -0.89 -2.54; Al 2.10 2.56 -3.76; Al -2.10 2.56 -3.76; Al 2.10 -2.59 -3.76; Al -2.10 -2.59 -3.76; Al 0.00 0.84 -4.98; Rh 0.00 5.12 -0.20; Rh 0.00 1.68 4.94; Rh -4.23 1.71 -2.60; Rh 4.23 1.71 -2.60; Rh 0.00 -1.74 -5.00; Rh 2.10 3.38 3.70; Rh -2.10 3.38 3.70; Al -4.20 2.51 2.53; Al 4.20 2.51 2.53; Rh 0.00 5.10 2.56; Rh 0.00 3.41 -4.98; Rh 0.00 -3.46 4.96; Al -6.31 -0.92 1.19; Rh 2.10 -0.03 6.14; Al 6.31 -0.92 1.19; Rh -2.11 -0.03 6.14; Al -6.31 0.84 -1.30; Al 6.31 0.84 -1.30; Al 0.00 4.26 4.91; Al 4.21 -0.89 4.92; Al -4.22 -0.89 4.92; Al 4.21 0.84 -4.99; Al -4.21 0.84 -4.99; Al 0.00 -4.33 -4.99; Al 2.10 -0.88 -6.20; Al -2.11 -0.88 -6.20; Rh 4.21 1.69 4.96; Rh -4.22 1.69 4.96; Rh 4.21 -1.73 -4.99; Rh -4.21 -1.73 -4.99; Rh 2.10 1.70 -6.19; Rh -2.11 1.70 -6.20; Al 2.10 2.55 6.13; Al -2.11 2.55 6.13; Al 2.11 -2.60 6.14; Al -2.11 -2.60 6.14; Rh 6.32 -0.03 -3.77; Rh -6.32 -0.03 -3.77; Al 6.33 0.82 3.68; Al -6.33 0.82 3.68; Rh 2.10 -3.46 -6.20; Rh -2.11 -3.46 -6.20; Al 0.00 0.83 7.36; Rh 0.00 -0.02 -7.41; Rh 0.00 -1.74 7.36; Al 0.00 2.57 -7.41; Al 0.00 -2.59 -7.42; Rh 0.00 3.42 7.36; Al 4.21 0.83 7.36; Rh 4.21 -0.02 -7.41; Al -4.21 0.83 7.36; Rh -4.22 -0.02 -7.41; Al 0.00 -4.32 7.36; Rh 4.21 -1.74 7.36; Rh -4.22 -1.74 7.36; Rh 6.32 -0.03 6.15; Rh -6.32 -0.03 6.14; Al 2.10 -0.88 8.57; Al -2.11 -0.88 8.57; Al 6.32 -0.88 -6.20; Al -6.32 -0.88 -6.20; Al 4.21 2.57 -7.41; Al -4.22 2.57 -7.41; Al 2.10 0.85 -8.64; Al -2.11 0.85 -8.64; Rh 2.10 1.70 8.57; Rh -2.11 1.70 8.57; Rh 0.00 5.14 -7.41; Rh 2.10 -1.73 -8.63; Rh -2.11 -1.73 -8.63; Rh 2.10 -3.46 8.57; Rh -2.11 -3.46 8.58; Rh 2.10 3.43 -8.63; Rh -2.11 3.43 -8.63; Rh 0.00 -0.02 9.78; Al -0.01 -0.86 -9.86; Rh -0.01 1.71 -9.81; Al 0.00 2.57 9.78; Al 0.00 -2.59 9.79; Rh -0.01 -3.45 -9.81; Rh 4.21 -0.02 9.78; Rh -4.22 -0.02 9.78; Al 6.32 -0.88 8.57; Al -6.32 -0.88 8.57; Al 6.31 0.85 -8.64; Al -6.32 0.85 -8.64; Al 4.21 -0.86 -9.86; Al -0.01 4.30 -9.86; Al -4.22 -0.86 -9.86; Rh 4.21 1.71 -9.81; Rh -4.22 1.71 -9.81; Al 4.21 2.57 9.79; Al -4.22 2.57 9.79; Rh 0.00 5.14 9.78; Al 2.10 0.85 11.01; Al -2.11 0.85 11.01; Rh 2.10 0.01 -11.08; Rh -2.11 0.01 -11.08; Rh 2.10 -1.73 11.01; Rh -2.11 -1.73 11.01; Al 2.10 2.58 -11.11; Al 2.10 -2.58 -11.11; Al -2.11 2.58 -11.11; Al -2.11 -2.58 -11.11; Rh 2.10 3.43 11.00; Rh -2.11 3.43 11.00; Al -0.01 -0.86 12.23; Al -0.01 0.89 -12.25; Rh -0.01 1.71 12.18; Rh -0.01 -1.71 -12.21; Rh -0.01 -3.45 12.18; Rh -0.01 3.45 -12.21; Al 6.31 0.85 11.02; Al -6.32 0.85 11.02; Rh 6.31 0.01 -11.08; Rh -6.33 0.01 -11.08; Al 4.21 -0.86 12.23; Al -0.01 4.30 12.23; Al -4.22 -0.86 12.23; Al -0.01 -4.27 -12.25; Al 4.20 0.89 -12.25; Al -4.22 0.89 -12.25; Rh 4.21 1.71 12.18; Rh -4.22 1.71 12.18; Rh 4.20 -1.71 -12.21; Rh -4.22 -1.71 -12.21; Rh 2.10 0.01 13.45; Rh -2.11 0.01 13.45; Al 2.10 -0.84 -13.59; Al -2.11 -0.84 -13.59; Rh 2.10 1.75 -13.59; Rh -2.11 1.75 -13.59; Al 2.10 2.58 13.48; Al 2.10 -2.58 13.48; Al -2.11 -2.58 13.48; Al -2.11 2.58 13.48; Rh 2.10 -3.41 -13.59; Rh -2.11 -3.41 -13.59; Al -0.01 0.89 14.62; Rh -0.01 -1.71 14.59; Rh 6.31 0.01 13.45; Rh -6.33 0.01 13.45; Rh -0.01 3.45 14.59; Al 6.31 -0.84 -13.59; Al -6.33 -0.84 -13.59; Al -0.01 -4.27 14.62; Al 4.20 0.89 14.62; Al -4.22 0.89 14.62; Rh 4.20 -1.71 14.59; Rh -4.22 -1.71 14.59"}, "run_times": ["relaxations with the learned potential PET-MAD, which propose the guest's sites, 3 runs (128 to 192 atoms): 60 to 221 s each on 16 vCPUs (AMD EPYC).", "r²SCAN relaxation, 7 runs (128 to 192 atoms): 104 to 440 s each on 8 vCPUs (AMD EPYC).", "r²SCAN single point, with a search for lower electronic states, in the DFT code (128 atoms): 32 s on one H100.", "r²SCAN single point, with a search for lower electronic states, in the DFT code, 4 runs (128 to 192 atoms): 31 to 66 s each on one H200.", "PBEsol stresses of the perfect crystal, for its lattice, in the DFT code (2 atoms): 10 s on 16 vCPUs (AMD EPYC).", "PBEsol single point, with a search for lower electronic states, in the DFT code (128 atoms): 138 s on 16 vCPUs (Intel Xeon).", "PBEsol single point, with a search for lower electronic states, in the DFT code, 3 runs (128 to 192 atoms): 21 to 28 s each on one H100.", "RPBE stresses of the perfect crystal, for its lattice, in the DFT code (2 atoms): 8 s on 16 vCPUs (AMD EPYC).", "RPBE single point, with a search for lower electronic states, in the DFT code (128 atoms): 112 s on 16 vCPUs (AMD EPYC).", "RPBE single point, with a search for lower electronic states, in the DFT code, 4 runs (128 to 192 atoms): 17 to 31 s each on one H200.", "r²SCAN single point, with a search for lower electronic states, in the DFT code, 3 runs (192 atoms): 982 to 997 s each on 16 vCPUs (AMD EPYC).", "PBEsol single point, with a search for lower electronic states, in the DFT code, 2 runs (192 atoms): 24 to 29 s each on one H200.", "r²SCAN relaxation (192 atoms): 16 s on one H100.", "r²SCAN relaxation, 4 runs (192 atoms): 16 to 27 s each on one H200.", "RPBE single point, with a search for lower electronic states, in the DFT code (192 atoms): 38 s on one H100."]}